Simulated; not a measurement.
{"formula": "MgNbFe4", "space_group": "F-43m", "property": "optical response and colour of a metal", "method": {"name": "r²SCAN", "program": "dft", "known_error": "In our tests on 21 metals, its reflectance near 633 nm missed the measured one by 4 percentage points in the median, but by 19 to 28 in copper, TiN and AuAl₂, and in an earlier test by 38 in VN."}, "notes": ["The spectrum is that of independent particles, without local fields or spin–orbit coupling. The free electrons' damping isn't calculated, but taken as 0.1 eV. The transitions between bands are smeared by 0.1 eV, and their lifetimes, which would smooth peaks and dips, are left out.", "A reflectance is a flat surface's at normal incidence, and the colour is that of its mirror reflection in daylight. They and ε are means over polarisations. The film is free-standing and has that mean ε, and the sunlight is AM1.5G. The sphere is far smaller than the wavelength, and a value for a range is a mean over photon energy. The dip is the lowest clear local minimum from 390 to 750 nm, and its place is only rough.", "These are the figures of the magnetic order that is given, and can change much with that order. The plasma energy and colour can be far off if the moments are false.", "The lowest plasmon is taken as the first energy at which ε₁ rises through zero with an ε₂ under 2, or under 5 if that zero is sharp. The strongest peak of energy loss can lie far higher. Over 8 eV ε₁ often grazes zero, so the plasmon can be many eV wide, and another zero could have counted. Its energy hasn't been tested against measurement.", "The remaining notes are on the crystal's structure and ground state.", "r²SCAN puts the magnetic metals Cr, Fe and Co too low in energy beside many of their compounds, so one that has been made can seem unstable, most of all where that element is among its competing phases.", "r²SCAN can give a metal moments that are too large, or that the real one lacks, and can choose the wrong order."], "values": {"unscreened_plasma_energy_of_free_electrons_eV": 3.04, "lowest_plasmon_eV": 16.72, "interband_onset_eV": null, "reflectance_percent": {"450 nm": 54, "550 nm": 59, "633 nm": 56, "650 nm": 55}, "permittivity_at_633_nm": {"ε1": 2.8, "ε2": 25}, "dip_in_reflectance": {"wavelength_nm": 490, "reflectance_percent": 52}, "interband_ε2": {"0.5 eV": 62, "0.75 eV": 74, "1 eV": 45, "1.25 eV": 36, "1.5 eV": 38, "2 eV": 26, "3 eV": 19, "5 eV": 8.9}, "colour_CIELAB": {"L*": 80, "a*": 0, "b*": 4, "C*": 4}, "sunlight_absorbed_by_an_opaque_piece_percent": 40, "daylight_through_a_10_nm_film_percent": 19, "absorption_of_a_small_sphere_in_water_um2_per_um3": {"400 to 700 nm": 12, "700 to 1350 nm": 4.1}, "mean_interband_ε2_from_800_to_2500_nm": 50}, "structure": {"cell": {"a": 6.869}, "sites": [["Mg", "4a", 0, 0, 0], ["Nb", "4c", 0.25, 0.25, 0.25], ["Fe", "16e", 0.6258, 0.6258, 0.6258]], "relaxed_in": "r²SCAN", "starting_structure": "a calculated one from the Open Quantum Materials Database"}, "ground_state": {"method": "r²SCAN", "program": "dft", "energy_above_hull_meV_per_atom": 41, "magnetic_order": "ferrimagnetic"}, "notes_on_the_results": {"notes": ["The mean ε₁ first rises through zero at 0.37 eV, but with an ε₂ of 88 that is too damped to count as a plasmon. The lowest zero that is sharp, or has little loss, is the plasmon at 16.72 eV.", "Up to 8 eV, the mean ε₂ of the transitions between bands has a local peak of 4.5 at 7.1 eV. It is already over 1 at 0.3 eV, the lowest energy that is looked at, so no onset is given. A clear window, in which it stays under 1 just above the plasmon, is looked for only where the plasmon lies under 5 eV.", "The absorption of a small sphere of it in water has no strong, clear peak between 0.5 and 5 eV, but rises to 57 μm² per μm³ by 5 eV. The sphere's plasmon needs ε₁ near −3.5 and a small ε₂."]}, "run_times": {"this_property": ["r²SCAN single point with independent-particle optics (6 atoms, 10×10×10 k-mesh, 101 bands, k·p interpolation between the k-points, spin-polarised): 76 s on 4 vCPUs (AMD EPYC)."]}}